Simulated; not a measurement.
{"formula": "FeZrBr7", "space_group": "Pc", "property": "electric field gradients and quadrupole couplings", "method": {"name": "r²SCAN+U+rVV10 (U = 2.5 eV on Fe)", "program": "dft", "known_error": "In our tests on 74 crystals, none a known magnet or with a U, 83 quadrupole couplings lay typically 10% from the measured ones, but small ones can be far off, and in four salts with nearly degenerate d orbitals Fe's Mössbauer splittings were mostly 1.6 to 3 times too large."}, "notes": ["The gradients are for atoms at rest. Vzz is the tensor's principal value of largest size. A coupling is the size of eQVzz/h, for the isotope's tabulated quadrupole moment Q (Stone, IAEA, INDC(NDS)-0833, 2021). A site's number counts its element's sites in the structure's order.", "The gradients are those of the magnetic state, whose order, uneven filling of the orbitals or slight distortion can give a site a gradient or an asymmetry that the structure's symmetry forbids. Where it makes a site's atoms differ, the largest is given. An NQR line leaves out the hyperfine field of that order, which would split it.", "The remaining notes are on the crystal's structure and ground state.", "In our tests on five chlorides and bromides, the gap in r²SCAN with a U was up to 1.5 eV too narrow.", "r²SCAN+U+rVV10 can choose the wrong magnetic order, or give one to a crystal that really has none."], "caution": "Some of these results are doubtful; see the notes after them.", "values": {"sites": {"Fe": {"Vzz_1e21_V_per_m2": -4.81, "asymmetry": 0.9}, "Zr": {"Vzz_1e21_V_per_m2": 4.47, "asymmetry": 0.5, "isotope": "91Zr", "quadrupole_coupling_size_MHz": 19.0, "highest_NQR_line_MHz": 5.47}, "Br1": {"Vzz_1e21_V_per_m2": 22.0, "asymmetry": 0.61, "Vzz_axis": "at 15° to its shortest bond (to Fe)", "isotope": "79Br", "quadrupole_coupling_size_MHz": 164, "highest_NQR_line_MHz": 87.1}, "Br2": {"Vzz_1e21_V_per_m2": 11.3, "asymmetry": 0.15, "Vzz_axis": "towards a neighbouring Zr", "isotope": "79Br", "quadrupole_coupling_size_MHz": 84.7, "highest_NQR_line_MHz": 42.5}, "Br3": {"Vzz_1e21_V_per_m2": -20.4, "asymmetry": 0.58, "Vzz_axis": "at 89° to its shortest bond (to Fe)", "isotope": "79Br", "quadrupole_coupling_size_MHz": 153, "highest_NQR_line_MHz": 80.4}, "Br4": {"Vzz_1e21_V_per_m2": 11.3, "asymmetry": 0.14, "Vzz_axis": "towards a neighbouring Zr", "isotope": "79Br", "quadrupole_coupling_size_MHz": 84.1, "highest_NQR_line_MHz": 42.2}, "Br5": {"Vzz_1e21_V_per_m2": 11.9, "asymmetry": 0.13, "Vzz_axis": "towards a neighbouring Zr", "isotope": "79Br", "quadrupole_coupling_size_MHz": 89.0, "highest_NQR_line_MHz": 44.6}, "Br6": {"Vzz_1e21_V_per_m2": 19.7, "asymmetry": 0.08, "Vzz_axis": "towards a neighbouring Fe", "isotope": "79Br", "quadrupole_coupling_size_MHz": 147, "highest_NQR_line_MHz": 73.8}, "Br7": {"Vzz_1e21_V_per_m2": -20.9, "asymmetry": 0.55, "Vzz_axis": "at 90° to its shortest bond (to Fe)", "isotope": "79Br", "quadrupole_coupling_size_MHz": 156, "highest_NQR_line_MHz": 81.8}}}, "structure": {"cell": {"a": 6.732, "b": 6.294, "c": 15.191, "beta": 103.79}, "sites": [["Fe", "2a", 0, 0.1068, 0], ["Zr", "2a", 0.2978, 0.5278, 0.1478], ["Br", "2a", 0.0186, 0.2701, 0.4934], ["Br", "2a", 0.1598, 0.2336, 0.749], ["Br", "2a", 0.3281, 0.2618, 1.0027], ["Br", "2a", 0.5021, 0.2798, 0.2614], ["Br", "2a", 0.5762, 0.2483, 0.6141], ["Br", "2a", 0.7508, 0.2138, 0.8788], ["Br", "2a", 0.945, 0.2692, 0.1348]], "relaxed_in": "r²SCAN+U+rVV10 (U = 2.5 eV on Fe)", "starting_structure": "a calculated one from the Open Quantum Materials Database"}, "ground_state": {"method": "r²SCAN+U+rVV10", "program": "dft", "energy_above_hull_meV_per_atom": 63, "magnetic_order": "antiferromagnetic"}, "notes_on_the_results": {"notes": ["By Löwdin's projections, Br1's p orbital along the axis of Vzz holds 1.70 electrons, and the two across it 1.87 each on average; Br3's p orbital along the axis of Vzz holds 1.90 electrons, and the two across it 1.74 each on average; Br7's p orbital along the axis of Vzz holds 1.90 electrons, and the two across it 1.74 each on average. These counts move charge from anions to cations, so they compare only between sites with like neighbours, and to about 0.03 electron. In our tests an imbalance of under 0.2 electron followed the gradient poorly.", "Where the asymmetry is near 1, Vzz's sign and axis say little.", "The remaining notes are on the crystal's structure and ground state.", "The crystal's relaxation moved far from the starting structure."]}, "run_times": {"this_property": ["r²SCAN+U+rVV10 single point with electric field gradients (36 atoms, 32 k-points, spin-polarised): 2.3 min on 16 vCPUs (Intel Xeon).", "r²SCAN+U+rVV10 single point (36 atoms, 32 k-points, spin-polarised): 3.5 min on 16 vCPUs (Intel Xeon).", "Together these used 93 vCPU-minutes."]}}